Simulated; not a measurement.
{"formula": "ZrCoIn5", "space_group": "P4/mmm", "property": "electric field gradients and quadrupole couplings", "method": {"name": "r²SCAN", "program": "dft", "known_error": "In our tests on 74 crystals, 83 quadrupole couplings of various elements lay typically 10% from the measured ones, and within 25% four times in five, though small ones can be far off."}, "notes": ["The gradients are for atoms at rest. Vzz is the tensor's principal value of largest size. A coupling is the size of eQVzz/h, for the isotope's tabulated quadrupole moment Q (Stone, IAEA, INDC(NDS)-0833, 2021). A site's number counts its element's sites in the structure's order.", "Spin–orbit coupling is left out, which can move the gradients at and beside In. In our tests it moved some heavy elements' by next to nothing, and Bi's in Bi₂Se₃ by over half.", "The remaining notes are on the crystal's structure and ground state.", "r²SCAN puts the magnetic metals Cr, Fe and Co too low in energy beside many of their compounds, so one that has been made can seem unstable, most of all where that element is among its competing phases."], "caution": "Some of these results are doubtful; see the notes after them.", "structure": {"cell": {"a": 4.463, "c": 7.311}, "sites": [["Zr", "1a", 0, 0, 0], ["Co", "1b", 0, 0, 0.5], ["In", "1c", 0.5, 0.5, 0], ["In", "4i", 0, 0.5, 0.3024]], "relaxed_in": "r²SCAN", "starting_structure": "a calculated one from the Open Quantum Materials Database"}, "values": {"sites": {"Zr": {"Vzz_1e21_V_per_m2": -1.59, "asymmetry": 0.0, "isotope": "91Zr", "quadrupole_coupling_size_MHz": 6.75, "highest_NQR_line_MHz": 2.03}, "Co": {"Vzz_1e21_V_per_m2": 0.99, "asymmetry": 0.0, "isotope": "59Co", "quadrupole_coupling_size_MHz": 10.1, "highest_NQR_line_MHz": 2.16}, "In1": {"Vzz_1e21_V_per_m2": 10.3, "asymmetry": 0.0, "Vzz_axis": "along c", "isotope": "115In", "quadrupole_coupling_size_MHz": 191, "highest_NQR_line_MHz": 31.9}, "In2": {"Vzz_1e21_V_per_m2": 18.8, "asymmetry": 0.5, "Vzz_axis": "at right angles to c", "isotope": "115In", "quadrupole_coupling_size_MHz": 352, "highest_NQR_line_MHz": 57.4}}}, "ground_state": {"method": "r²SCAN", "program": "dft", "energy_above_hull_meV_per_atom": 42, "magnetic_order": "none"}, "notes_on_the_results": {"notes": ["By Löwdin's projections, In1's p orbital along the axis of Vzz holds 0.63 electrons, and the two across it 0.77 each on average; In2's p orbital along the axis of Vzz holds 0.55 electrons, and the two across it 0.78 each on average. These counts move charge from anions to cations, so they compare only between sites with like neighbours, and to about 0.03 electron. In our tests such counts followed large changes of a gradient, but not always those of about 10%.", "At Zr and Co, a coarser mesh of k-points may change the gradient by up to a quarter, or by 0.04 × 10²¹ V/m² where it is small."]}, "run_times": {"this_property": ["r²SCAN single point with electric field gradients (7 atoms, 2,592 k-points): 14 s on 16 vCPUs (AMD EPYC).", "r²SCAN single point with electric field gradients (7 atoms, 1,176 k-points): 25 s on 4 vCPUs (AMD EPYC).", "r²SCAN single point (7 atoms, 640 k-points): 22 s on 4 vCPUs (AMD EPYC).", "Together these used 6.9 vCPU-minutes."]}}